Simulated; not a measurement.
{"formula": "Dy3Ru4Si12", "space_group": "Cmce", "property": "Bader charges", "method": {"name": "r²SCAN, with Bader's analysis of the density", "program": "our DFT code", "known_error": "In our tests on ten compounds of lanthanides with 4f in the core, our DFT code's charge on the lanthanide was 0.03 to 0.08 e higher than VASP's, and no other element's differed by more."}, "notes": ["Sites are numbered by element in the order of the structure's list, and are given only where an element's atoms differ by 0.05 e or more.", "A Bader charge is not an oxidation state: in a salt it's usually smaller, and in an alloy it also counts how the atoms share the space.", "Our own script averages the atoms' charges, and gives any maximum of the density on a bond between two like atoms of a non-metal or metalloid to those atoms.", "Electrons between the atoms, as in an electride, count as an atom's unless the density has a maximum there.", "The remaining notes are on the crystal's structure and ground state.", "Dy is calculated as trivalent, with its 4f electrons held in the core, so their moment and levels are left out. Its PAW file is pslibrary's, regenerated with an added f projector that was set by agreement with VASP."], "structure": {"cell": {"a": 18.441, "b": 8.098, "c": 8.102}, "sites": [["Dy", "4a", 0, 0, 0], ["Dy", "8e", 0.25, 0.2468, 0.25], ["Ru", "8d", 0.169, 0, 0], ["Ru", "8f", 0, 0.127, 0.6272], ["Si", "8d", 0.2945, 0, 0], ["Si", "8f", 0, 0.1662, 0.3341], ["Si", "16g", 0.1172, 0.0042, 0.7273], ["Si", "16g", 0.1172, 0.2273, 0.5055]], "relaxed_in": "r²SCAN", "starting_structure": "a calculated one from the Materials Project"}, "values": {"mean_charges_e": {"Dy": 1.64, "Ru": -1.12, "Si": -0.04}, "charges_of_unlike_sites_e": {"Ru1": -1.3, "Ru2": -0.94, "Si1": -0.44, "Si2": 0.27, "Si3": -0.01, "Si4": -0.01}, "mean_basin_volumes_Å3": {"Dy": 15.3, "Ru": 18.8, "Si": 15.1}}, "ground_state": {"method": "r²SCAN", "program": "our DFT code", "energy_above_hull_meV_per_atom": 3, "magnetic_order_without_4f_moments": "none"}, "run_times": {"this_property": ["Our DFT code, r²SCAN single point with Bader charges (38 atoms, 144 k-points): 69 s on 16 vCPUs (AMD EPYC)."]}}